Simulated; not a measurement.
{"reaction": "MgFCl → MgCl + F", "what": "Loss of F from chlorofluoromagnesium as a radical, in the gas", "about": "Each species is calculated as one uncharged molecule in vacuum, in its lowest form found, whatever its form in a real solid, liquid or vapour. Molecules are chosen to fill series, and some have never been made.", "series": ["Loss of F from MFCl as a radical, in the gas", "Loss of X from MgClX as a radical, in the gas", "Loss of F from MgFZ as a radical, in the gas"], "method": {"program": "The DFT code, in Gaussian basis sets, with all electrons and scalar relativity (X2C).", "structures": "Shapes, conformers and spins were searched with the learned potential OrbMol-v2. The lowest few of each spin were then relaxed in PBE0-D3(BJ), which also gave the harmonic vibrations. That used x2c-TZVPPall on C and H, and the energies' basis on other atoms.", "energies": "Single points on those structures, each with a search for lower electronic states, in x2c-TZVPPall (quadruple zeta from K on) with added diffuse functions, and with no counterpoise correction. Open shells are unrestricted, and so is a singlet where that lowers it. Each species has the spin that is lowest in ωB97M-V, which is the main method. ωB97M(2) is a double hybrid.", "CCSD(T)": "On restricted Hartree–Fock orbitals, in x2c-TZVPPall, plus MP2's change on going to x2c-QZVPPall with added diffuse functions. Hf to Hg instead have cc-pwCVTZ-PP and cc-pwCVQZ-PP, with core potentials. The valence is correlated, with any shells just under it, and the rest is frozen. It isn't extrapolated to a complete basis.", "thermal_terms": "An ideal gas at 1 bar, of rigid rotors with PBE0-D3(BJ)'s unscaled harmonic vibrations. The entropy of modes under about 100 cm⁻¹ is damped by Grimme's formula. Only one conformer counts, so entropies and free energies of floppy molecules are rough. All the methods share these terms, and the spin–orbit shift.", "charges_and_bond_orders": "Intrinsic charges and spin populations come from the DFT code's own form of intrinsic atomic orbitals, and bond orders are Wiberg–Mayer indices in similar orbitals.", "spin_orbit_coupling": "Only degenerate radicals' first-order lowering is counted, from their PBE0 orbitals, or for a free atom from the DFT code's built-in PBE atom."}, "check_against_measurements": "This reaction counts as unchecked, as the check had too few cases like it. On 36 measured main-group bond enthalpies (nearly all to H, halogens or alkyls, and none of them to Ga or In), ωB97M-V is off by a mean of 10 kJ/mol (3.1%), and passes the marks that were set beforehand.", "check_of_the_search": "Of 139 random reactions that were searched again, with 2.5 times the effort and other random starts, 0 of 263 species and 2 of 32 saddles came out over 4 kJ/mol lower. The largest fall in a barrier was 41 kJ/mol (13%). The reaction enthalpies moved by a mean of 0.1 kJ/mol (0.04%). That leaves out 1 whose repeat hadn't ended.", "products_less_reactants": {"enthalpy_at_298_K_kJ_per_mol": {"ωB97M-V": 580.6, "PBE0-D3(BJ)": 553.6, "r²SCAN-D4": 567.2, "ωB97M(2)": 561.9, "CCSD(T)": 579.9}, "agreement": "The 5 values agree on its sign. They span 27 kJ/mol, or 5% of ωB97M-V's.", "its_parts_kJ_per_mol": {"ωB97M-V electronic energy": 585.6, "spin–orbit shift": -1.7, "PBE0-D3(BJ) zero-point energy": -6.1, "heating to 298 K": 2.7}, "PBE0-D3(BJ)_entropy_at_298_K_J_per_mol_K": 127, "ωB97M-V_Gibbs_energy_at_1_bar_kJ_per_mol": {"298 K": 543, "500 K": 516, "700 K": 490}, "D3(BJ)_dispersion's_part_of_PBE0's_value_kJ_per_mol": 0.1}, "the_broken_bond_in_PBE0-D3(BJ)": {"ligand": "F", "distances_Å": {"Mg–F": 1.746}, "bond_order": 0.23, "relaxed_force_constant_N_per_m": 344, "ligand's_intrinsic_charge_e": -0.9, "ligand's_Bader_charge_e": -0.89, "electronic_energy_to_part_the_unrelaxed_fragments_kJ_per_mol": 558, "their_relaxation_afterwards_kJ_per_mol": {"the rest": -1, "the ligand": 0}}, "ceilings_on_the_rate": {"method": "A rough ceiling, as no path was searched: the equilibrium constant, times the rate at which the two products would rejoin if every collision of hard spheres 5 Å across did so, and at most kT/h. A barrier to rejoining, a change of spin or the need to line up makes the real rate lower, perhaps by powers of ten. It's the forward rate alone, in the high-pressure limit, so a small molecule at a reactor's pressure can be far slower, and a surface far faster. The rates aren't checked against measurements, and an error of 10 kJ/mol changes one 8-fold at 300 °C. The methods share their entropies, whose error can be tenfold too, and isn't in the spread.", "200 °C": {"log10_of_the_rate_per_s": {"ωB97M-V": -47.4, "PBE0-D3(BJ)": -44.4, "r²SCAN-D4": -45.9, "ωB97M(2)": -45.3, "CCSD(T)": -47.3}, "spread_across_methods_in_powers_of_ten": 3.0, "in_ωB97M-V": {"set_by": "the products' parting", "ΔH_kJ_per_mol": 581, "log10_of_the_prefactor_of_exp(−ΔH/RT)_per_s": 16.7}}, "300 °C": {"log10_of_the_rate_per_s": {"ωB97M-V": -36.2, "PBE0-D3(BJ)": -33.8, "r²SCAN-D4": -35.0, "ωB97M(2)": -34.5, "CCSD(T)": -36.2}, "spread_across_methods_in_powers_of_ten": 2.5, "in_ωB97M-V": {"set_by": "the products' parting", "ΔH_kJ_per_mol": 581, "log10_of_the_prefactor_of_exp(−ΔH/RT)_per_s": 16.7}}, "400 °C": {"log10_of_the_rate_per_s": {"ωB97M-V": -28.4, "PBE0-D3(BJ)": -26.3, "r²SCAN-D4": -27.3, "ωB97M(2)": -26.9, "CCSD(T)": -28.3}, "spread_across_methods_in_powers_of_ten": 2.1, "in_ωB97M-V": {"set_by": "the products' parting", "ΔH_kJ_per_mol": 581, "log10_of_the_prefactor_of_exp(−ΔH/RT)_per_s": 16.7}}}, "species": [{"species": "MgFCl", "name": "chlorofluoromagnesium", "formula": "ClFMg", "spin": "singlet", "starts_relaxed": {"by the learned potential": 8, "by DFT, until clearly higher": 3}, "in_PBE0-D3(BJ)": {"bonds_to_the_centre": [{"ligand": "F", "count": 1, "distances_Å": {"Mg–F": 1.746}, "bond_order": 0.23, "relaxed_force_constant_N_per_m": 344, "ligand's_intrinsic_charge_e": -0.9}, {"ligand": "Cl", "count": 1, "distances_Å": {"Mg–Cl": 2.169}, "bond_order": 0.4, "relaxed_force_constant_N_per_m": 211, "ligand's_intrinsic_charge_e": -0.8}], "angles_degrees": {"Cl–Mg–F": [180]}, "centre's_charge_e": {"intrinsic": 1.7, "Bader": 1.74}, "dipole_moment_D": 0.07, "highest_filled_level_eV": -9.04, "orbital_gap_eV": 7.25, "zero_point_energy_kJ_per_mol": 8.8, "entropy_at_298_K_J_per_mol_K": 265, "strongest_harmonic_infrared_bands_[cm⁻¹,km/mol]": [[136, 179], [401, 8], [792, 156]], "atoms_Å": "Mg 0.000 0.000 0.000; F -1.399 0.492 0.921; Cl 1.738 -0.612 -1.144"}}, {"species": "MgCl", "name": "magnesium monochloride", "formula": "ClMg", "spin": "doublet", "⟨S²⟩_in_ωB97M-V": 0.751, "starts_relaxed": {"by the learned potential": 8, "by DFT, until clearly higher": 1}, "in_PBE0-D3(BJ)": {"bonds_to_the_centre": [{"ligand": "Cl", "count": 1, "distances_Å": {"Mg–Cl": 2.211}, "bond_order": 0.33, "relaxed_force_constant_N_per_m": 173, "ligand's_intrinsic_charge_e": -0.87}], "centre's_charge_e": {"intrinsic": 0.87, "Bader": 0.87}, "centre's_intrinsic_spin_population": 0.88, "dipole_moment_D": 3.41, "highest_filled_level_eV": -5.79, "orbital_gap_eV": 2.95, "zero_point_energy_kJ_per_mol": 2.7, "entropy_at_298_K_J_per_mol_K": 234, "strongest_harmonic_infrared_bands_[cm⁻¹,km/mol]": [[452, 73]], "atoms_Å": "Mg 0.000 0.000 0.000; Cl 0.024 0.766 2.074"}}, {"species": "F", "name": "fluorine atom", "formula": "F", "smiles": "[F]", "spin": "doublet", "⟨S²⟩_in_ωB97M-V": 0.752}], "run_times": ["search over shapes, conformers and spins, with the learned potential OrbMol-v2, 2 runs (2 to 3 atoms): 18 to 20 s each on 4 vCPUs (AMD EPYC).", "PBE0-D3(BJ) relaxations and vibrations, in the DFT code, 3 runs (1 to 3 atoms): 4 to 28 s each on 4 vCPUs (AMD EPYC, Intel Xeon).", "single points in four functionals, with PBE0's charges and bond orders, in the DFT code, 3 runs (1 to 3 atoms): 3 to 19 s each on 4 vCPUs (AMD EPYC).", "CCSD(T) in a triple-zeta basis, and MP2 in a quadruple-zeta one, in the DFT code, 3 runs (1 to 3 atoms): 4 to 9 s each on 4 vCPUs (AMD EPYC).", "PBE0-D3(BJ) single points of the two unrelaxed fragments, in the DFT code (2 atoms): 6 s on 4 vCPUs (AMD EPYC)."]}